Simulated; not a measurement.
{"formula": "Gd2Ge2O7", "space_group": "C2/m", "property": "phonon spectrum", "method": {"name": "harmonic phonons by finite displacements in r²SCAN", "program": "Our DFT code for the forces and phonopy 4.13 for the dynamical matrices, with our own scripts for the force constants, their interpolation and the sums", "known_error": "In our tests of r²SCAN, 11 of 136 crystals with a measured structure had an imaginary mode, and in 7 crystals whose lowest mode was at 20i to 73i cm⁻¹, VASP's lay within 9 cm⁻¹ of it. Those tests had phonopy's usual interpolation, and not this one, which hasn't been tested against measurement. It's least sure for the softest sound waves, which it can make too stiff or too soft, above all in layers, chains or molecules."}, "notes": ["The force constants are from frozen waves at 6 distinct wavevectors, on a superlattice that is at least 9 Å across.", "The LO–TO splitting is from Born charges and ε∞ found by perturbation theory in our DFT code with PBEsol, on the crystal as relaxed in PBEsol, so the longitudinal modes and the highest frequency are less sure than the rest.", "The optical frequencies at Γ are without the shift of the longitudinal modes.", "The zone's boundary is listed only where a wave doubles the cell.", "A negative frequency is an imaginary one.", "Wavevectors q are in the reciprocal axes of the conventional cell. After ≡ comes the shortest equivalent one.", "The remaining notes are on the crystal's structure and ground state.", "The gap in r²SCAN is typically 20 to 30% too narrow, by our tests.", "r²SCAN can choose the wrong magnetic order, or give one to a crystal that really has none."], "caution": "Some of these results are doubtful; see the notes after them.", "structure": {"cell": {"a": 7.114, "b": 9.245, "c": 4.968, "beta": 101.85}, "sites": [["Gd", "4g", 0, 0.3043, 0], ["Ge", "4i", 0.2268, 0, 0.4124], ["O", "2c", 0, 0, 0.5], ["O", "4i", 0.3937, 0, 0.7232], ["O", "8j", 0.2405, 0.1559, 0.2171]], "relaxed_in": "r²SCAN", "starting_structure": "a calculated one from the Alexandria database"}, "values": {"has_imaginary_modes": true, "most_imaginary_frequency_cm-1": -59, "most_imaginary_at": "q = (0, 0, 1/2)", "highest_frequency_cm-1": 983, "optical_frequencies_at_gamma_cm-1": [44, 81, 85, 129, 133, 162, 164, 182, 202, 229, 250, 283, 286, 293, 297, 313, 355, 361, 369, 396, 404, 460, 513, 714, 716, 743, 744, 757, 810, 946], "highest_longitudinal_frequency_at_gamma_cm-1": 983, "frequencies_at_zone_boundary_cm-1": {"q = (0, 0, 1/2)": [-59, 75, 83, 88, 98, 128, 141, 151, 156, 171, 185, 215, 216, 249, 258, 272, 280, 322, 350, 355, 372, 380, 409, 412, 457, 496, 716, 733, 741, 761, 793, 848, 951], "q = (1/2, 1/2, 1/2)": [-30, 46, 79, 89, 109, 115, 121, 138, 152, 162, 175, 213, 220, 238, 266, 278, 312, 313, 326, 366, 379, 385, 427, 427, 458, 465, 718, 720, 734, 772, 799, 815, 956], "q = (1, 0, 1/2) ≡ (0, 1, 1/2)": [-25, 48, 72, 91, 91, 107, 109, 142, 143, 154, 157, 216, 229, 256, 266, 269, 274, 315, 326, 365, 382, 386, 412, 439, 452, 472, 710, 723, 736, 786, 798, 800, 950], "q = (1/2, 1/2, 0)": [-15, 44, 67, 92, 97, 115, 131, 149, 150, 157, 186, 210, 220, 255, 271, 281, 301, 315, 326, 343, 370, 381, 403, 420, 490, 527, 716, 728, 754, 767, 794, 800, 968], "q = (1, 0, 0) ≡ (0, 1, 0)": [45, 65, 87, 97, 105, 119, 136, 147, 166, 180, 185, 204, 223, 256, 266, 280, 287, 308, 309, 359, 359, 393, 398, 405, 481, 515, 707, 736, 748, 780, 801, 813, 952]}, "dispersion_cm-1": {"(ζ, 0, 0)": {"ζ = 0": [0, 0, 0, 44, 85, 87, 129, 133, 164, 168, 182, 202, 229, 250, 283, 293, 296, 313, 313, 355, 361, 369, 404, 460, 513, 523, 716, 718, 743, 757, 783, 810, 977], "ζ = 1/2*": [-12, 62, 71, 85, 97, 112, 125, 141, 152, 164, 181, 204, 232, 256, 266, 289, 300, 313, 329, 345, 364, 380, 393, 428, 503, 521, 712, 726, 754, 775, 786, 799, 970], "ζ = 1": [45, 65, 87, 97, 105, 119, 136, 147, 166, 180, 185, 204, 223, 256, 266, 280, 287, 308, 309, 359, 359, 393, 398, 405, 481, 515, 707, 736, 748, 780, 801, 813, 952]}, "(0, ζ, 0)": {"ζ = 0": [0, 0, 0, 66, 81, 85, 129, 133, 162, 164, 189, 202, 229, 263, 283, 286, 293, 297, 313, 355, 369, 396, 404, 433, 460, 524, 714, 743, 744, 757, 810, 812, 946], "ζ = 1/2*": [37, 56, 57, 80, 105, 110, 130, 137, 153, 173, 194, 206, 210, 271, 274, 280, 283, 305, 316, 352, 368, 394, 404, 418, 468, 522, 712, 736, 748, 768, 802, 816, 949], "ζ = 1": [45, 65, 87, 97, 105, 119, 136, 147, 166, 180, 185, 204, 223, 256, 266, 280, 287, 308, 309, 359, 359, 393, 398, 405, 481, 515, 707, 736, 748, 780, 801, 813, 952]}, "(0, 0, ζ)": {"ζ = 0": [0, 0, 0, 44, 85, 87, 129, 133, 162, 164, 182, 229, 250, 258, 283, 286, 293, 313, 327, 355, 361, 369, 396, 404, 460, 513, 716, 742, 743, 757, 810, 829, 950], "ζ = 1/4*": [-40, 55, 60, 74, 97, 98, 139, 142, 155, 158, 187, 220, 246, 253, 261, 282, 286, 320, 338, 356, 367, 375, 403, 404, 458, 506, 716, 737, 742, 760, 800, 840, 951], "ζ = 1/2": [-59, 75, 83, 88, 98, 128, 141, 151, 156, 171, 185, 215, 216, 249, 258, 272, 280, 322, 350, 355, 372, 380, 409, 412, 457, 496, 716, 733, 741, 761, 793, 848, 951]}}, "density_of_states": {"bin_width_cm-1": 50, "percent_of_modes": [3, 9, 11, 8, 7, 10, 8, 9, 5, 4, 2, 0, 0, 0, 9, 6, 4, 0, 0, 3], "percent_imaginary": 1.0}, "mean_frequency_cm-1": null, "zero_point_energy_meV_per_atom": null, "vibrational_entropy_J_per_K_mol_atoms": null, "isochoric_heat_capacity_J_per_K_mol_atoms": null}, "ground_state": {"method": "r²SCAN", "program": "our DFT code", "energy_above_hull_meV_per_atom": 18, "magnetic_order": "antiferromagnetic"}, "notes_on_the_results": {"notes": ["For the interpolation, each force constant, apart from the dipoles' part, which is summed by Ewald's method, is shared among its pair's periodic images, with weights that fall as the seventh power of their distance, and the shares are then adjusted to meet Born and Huang's conditions of rotational invariance and zero stress. That leaves the modes at the superlattice's own wavevectors as they were calculated.", "There are imaginary modes at 4 of the 6 wavevectors that were calculated. The lowest calculated mode is 59i cm⁻¹ at q = (0, 0, 1/2). It has 69% of its kinetic energy on O, 20% on Gd and 11% on Ge. O moves furthest. So the crystal would distort at 0 K, unless zero-point motion prevents it. Heat can make such a structure stable, which harmonic phonons can't show.", "The sums over the modes don't count as values, since they need every mode to be real. With every imaginary mode, which is 1.0% of all, taken as a real one of the same size, the sums over the zone give a mean frequency of 358 cm⁻¹, a zero-point energy of 66.6 meV per atom, and at 298 K an entropy of 22.7 and a heat capacity of 19.0 J/(K·mol of atoms). The lowest gap in the spectrum runs from 194 to 200 cm⁻¹.", "The forces are those of its calculated antiferromagnetic order at 0 K.", "The dispersion's lines are in the reciprocal axes of the conventional cell, and run from Γ up to the wave that doubles the primitive cell. A point with * is interpolated, which is least sure for the lowest branches, and can make a real mode imaginary, or an imaginary one real. At ζ = 0 the longitudinal modes have their shift for that direction. On a superlattice under 10 Å across, a low mode with * can be off by half or more, as one was in our test of HfVGe.", "The remaining notes are on the crystal's structure and ground state.", "The crystal lies 18 meV per atom above another structure of this formula, one from OQMD in space group P4_12_12.", "Another structure of this formula, a measured one (COD 1528084) in space group P1, lies 11 meV per atom below the crystal."]}, "run_times": {"this_property": ["Our DFT code, r²SCAN single point (11 atoms, 96 k-points, spin-polarised): 36 s on 4 vCPUs (AMD EPYC).", "Our DFT code, r²SCAN single point, 89 runs (spin-polarised): from 13 s (11 atoms, 96 k-points) to 67 s (22 atoms, 48 k-points) on 16 vCPUs (AMD EPYC), summing to 44 min.", "Our DFT code, PBEsol single point, 2 runs (11 atoms, spin-polarised): 13 s (60 k-points) and 45 s (256 k-points) on 4 vCPUs (AMD EPYC).", "Our DFT code, PBEsol relaxation (11 atoms, 60 k-points, spin-polarised, 5 steps): 24 s on 4 vCPUs (AMD EPYC).", "Our DFT code, PBEsol single point with band energies (11 atoms, 256 k-points, bands at 129 k-points, spin-polarised): 22 s on 16 vCPUs (AMD EPYC).", "Our DFT code, PBEsol single point with band energies (11 atoms, 256 k-points, bands at 14 k-points, spin-polarised): 40 s on 4 vCPUs (AMD EPYC).", "Our DFT code, PBEsol DFPT permittivity and Born charges with their ground state (11 atoms, 60 k-points, 240-point k-mesh for the field's response in a reduced basis, 720-point k-mesh for the sum of the electric susceptibility, spin-polarised): 2.8 min on 16 vCPUs (AMD EPYC).", "phonopy, phonon spectrum and thermal properties from given force constants (11 atoms): 10 s on 4 vCPUs (Intel Xeon).", "phonopy, phonon spectrum and thermal properties from given force constants (11 atoms): 16 s on 1 vCPU (Intel Xeon).", "phonopy, phonon density of states from given force constants (11 atoms): 6 s on 1 vCPU (Intel Xeon).", "phonopy, phonon dispersion from given force constants (11 atoms): 1 s on 1 vCPU (Intel Xeon).", "Together these used 13 vCPU-hours."]}}